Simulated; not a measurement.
{"fragment": "RuO3", "formula": "RuO3", "face": "RuAl(100)", "about": "Part of a network of reactions for the thermal atomic layer deposition of RuAl on itself. The slab was cut from the crystal at rev-vdW-DF2's lattice (a = 2.993 Å), and is 8.8 Å thick, with its lowest 57% of atoms held and Al outermost. In rev-vdW-DF2 it had the lowest surface energy of 8 endings of 5 low-index faces that aren't polar, each in its smallest cell, at chemical potentials midway between those of the film's equilibria with its two neighbouring solids. In rev-vdW-DF2's tests of this slab with Cl, CO and an adatom, a finer k-mesh than the energies' moved an energy of adsorption by up to 0.02 eV (0.9%), a wider cell (where the site was the same) by 0.02 eV (0.9%), and more held layers by 0.02 eV (1.2%), where the percentages are of those energies' mean size.", "method": "Plane-wave PAW DFT. rev-vdW-DF2 made the structures and vibrations, from starts that learned potentials proposed, and r²SCAN+rVV10, optB88-vdW and RPBE are single points on those structures. optB88-vdW is close kin to rev-vdW-DF2, so their agreement shows little, and RPBE has no dispersion, so it binds large fragments too weakly. A star marks what is adsorbed. Each fragment is alone in its cell on a clean face, where a film that grows is crowded and rough. Energies are electronic, with no zero-point energy unless they say so. The slab is Al48Ru36, with its lowest 48 atoms held, in a cell of 1.07 nm² by 25 Å, with a dipole correction. Its k-mesh is 2×2 shifted for structures and 3×3 for energies, which are extrapolated from a Gaussian smearing of 0.2 eV. Each energy had a search for lower electronic states. rev-vdW-DF2's also tested for a magnet, and the other methods have spin only where it found one. Free molecules and solids were relaxed in rev-vdW-DF2 too, in cells and meshes of their own, and each method has one cutoff for them and the slab. Atoms count as bonded within 1.22 times the sum of their covalent radii plus 0.1 Å, and hollows of different stacking aren't told apart. Wavenumbers are with the slab held still, so by the reduced mass the stretch of a bond to one of its atoms is too low, by up to about half where that atom is much the lighter.", "search": "The learned potential PET-MAD relaxed 112 starts, which were made by docking it at random sites. It then tried 64 changes to the lowest. Another learned potential relaxed 144 more starts. DFT relaxed 2 of the proposed structures.", "known_errors": ["Against 9 binding energies of H, O and small molecules on Ru, Rh and Ir, derived from measurements, the mean absolute error was 0.33 eV (29% of the mean size) in rev-vdW-DF2, 0.49 (43%) in r²SCAN+rVV10, 0.33 (29%) in optB88-vdW and 0.29 (25%) in RPBE. In rev-vdW-DF2, all of them were too strong. RPBE's error is mostly that of NH₃ and two alkanes, which it binds too weakly or not at all. In rev-vdW-DF2, 7 differences between them of over 0.2 eV (0.61 on average) were 25% off, and 100% had the right sign. So rev-vdW-DF2 missed our pass mark (0.2 eV and 25%, with differences under 50% off and 85% right in sign). Trends between faces are barely tested. No measured case had a halogen, a precursor or a large ligand, or was on Mo or a compound.", "In all 26 whole reactions that were checked against tabulated enthalpies (of metal halides, carbonyls and RuO₄), all four methods put the way from the gaseous precursor to the film too far uphill, by a mean 1.6 to 1.9 eV a molecule (47% to 57% of the mean size). Their spread doesn't show this error, and how it's shared among the steps is unknown.", "A random 75 early fragments were searched again, about three times as hard and from another seed. In rev-vdW-DF2 that found a state over 0.1 eV lower (3% of a mean formation energy) in 6 of them, by at most 0.8 eV. The larger ones among them had had about 50 to 65 starts on PET-MAD, where later ones have 112."], "first_starts_that_became_something_else_on_PET-MAD": {"RuO2* + O*": 14}, "adsorption_energy_eV": {"reaction": "RuO3(g) → RuO3*", "rev-vdW-DF2": -6.58, "r²SCAN+rVV10": -6.9, "optB88-vdW": -6.79, "RPBE": -5.32, "range": "1.58 eV, 25% of their mean size (0.32 eV without RPBE)", "signs": "agree"}, "formation_energy_eV": {"reaction": "Ru(solid) + 3 H2O(g) → RuO3* + 3 H2(g)", "rev-vdW-DF2": -0.52, "r²SCAN+rVV10": -0.19, "optB88-vdW": -1.03, "RPBE": 0.2, "range": "1.23 eV, 254% of their mean size (0.84 eV without RPBE)", "signs": "differ, but only by RPBE's"}, "desorption": {"about": "Whole, by detailed balance with an ideal gas, assuming that every collision sticks with no barrier, on 15 sites a nm². It may react sooner. The adsorbate's atoms vibrate harmonically on a rigid slab, with imaginary modes and those under 50 cm⁻¹ raised to that, which understates the entropy of what is loosely bound.", "°C": [200, 300, 400], "rev-vdW-DF2_zero_point_change_on_adsorbing_eV": 0.05, "free_energy_of_adsorption_at_10_Pa_eV": {"rev-vdW-DF2": [-5.11, -4.82, -4.52], "r²SCAN+rVV10": [-5.44, -5.14, -4.85], "optB88-vdW": [-5.32, -5.02, -4.73], "RPBE": [-3.85, -3.56, -3.27]}, "log10_rate_constant_per_s": {"rev-vdW-DF2": [-50.6, -38.6, -30.1], "r²SCAN+rVV10": [-54.1, -41.4, -32.5], "optB88-vdW": [-52.8, -40.4, -31.7], "RPBE": [-37.2, -27.5, -20.7], "range": [16.9, 13.9, 11.8], "range_without_RPBE": [3.5, 2.8, 2.4]}}, "in_rev-vdW-DF2": {"bonded": "Ru to 4 Al and 1 Ru; O to 2 Al (×2); O to 1 Al", "bonds_to_the_slab_Å": {"Ru1–Al(s)": [2.44, 2.54, 2.54, 2.71], "Ru1–Ru(s)": [2.87], "O2–Al(s)": [1.88, 1.89], "O3–Al(s)": [1.88, 1.89], "O4–Al(s)": [1.81]}, "own_bonds_Å": {"Ru1–O2": 2.05, "Ru1–O3": 2.06, "Ru1–O4": 1.85}, "bader_charge_e": -3.84, "bader_charges_e": {"Ru1": 0.17, "O2": -1.42, "O3": -1.42, "O4": -1.17}, "work_function_eV": {"clean": 3.36, "with_it": 4.41}, "d_band_centre_of_the_bonded_atoms_when_clean_eV": -1.24, "largest_move_of_a_slab_atom_Å": 0.32, "wavenumbers_cm-1": "99 145 160 177 326 349 352 437 487 496 509 663", "poses_and_their_eV_above_it_on_the_structures_mesh": [["Ru to 4 Al and 1 Ru; O to 2 Al (×2); O to 1 Al", 0.0], ["Ru to 4 Al and 1 Ru; O to 1 Al (×2); O to 2 Al", 0.09]], "structure_Å": "Ru1 0.00 0.00 1.57; O2 -0.94 -1.82 1.44; O3 1.57 -1.32 1.42; O4 -0.36 1.77 1.98; Ru(s) 0.05 -0.25 -1.28; Al(s) 0.47 -2.36 0.32; Al(s) -0.41 1.96 0.18; Al(s) 2.12 -0.01 0.18; Al(s) -1.95 -0.83 0.19"}, "run_times": ["a search for a fragment's poses with the learned potential PET-MAD (88 atoms): 302 s on 16 vCPUs (AMD EPYC).", "relaxations with a learned potential, and not DFT (88 atoms): 20 s on one shared H100.", "rev-vdW-DF2 relaxation of a slab, 3 runs (84 to 88 atoms): 28 to 118 s each on 16 vCPUs (AMD EPYC).", "rev-vdW-DF2 single point on a slab, with a search for lower electronic states, 4 runs (84 to 88 atoms): 19 to 330 s each on 16 vCPUs (AMD EPYC).", "r²SCAN+rVV10 single point on a slab, with a search for lower electronic states, 2 runs (84 to 88 atoms): 89 to 169 s each on 16 vCPUs (AMD EPYC).", "optB88-vdW single point on a slab, with a search for lower electronic states, 2 runs (84 to 88 atoms): 42 to 58 s each on 16 vCPUs (AMD EPYC).", "RPBE single point on a slab, with a search for lower electronic states, 2 runs (84 to 88 atoms): 21 to 45 s each on 16 vCPUs (AMD EPYC).", "rev-vdW-DF2 force constants of an adsorbate by finite differences in the DFT code (88 atoms): 428 s on 16 vCPUs (AMD EPYC)."]}